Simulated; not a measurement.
{"formula": "Mn5PdS8", "space_group": "F-43m", "property": "Bader charges", "method": {"name": "r²SCAN, with Bader's analysis of the density", "program": "our DFT code", "known_error": "In our tests on over 100 crystals, our DFT code's and VASP's mean charges of an element differed by 0.01 e in the median, and by about 0.3 e at most, in perchlorates, where our DFT code's match a calculation with all the electrons."}, "notes": ["Sites are numbered by element in the order of the structure's list, and are given only where an element's atoms differ by 0.05 e or more.", "A Bader charge is not an oxidation state: in a salt it's usually smaller, and in an alloy it also counts how the atoms share the space.", "Our own script averages the atoms' charges, and gives any maximum of the density on a bond between two like atoms of a non-metal or metalloid to those atoms.", "Electrons between the atoms, as in an electride, count as an atom's unless the density has a maximum there.", "The remaining notes are on the crystal's structure and ground state.", "Without a U, r²SCAN can turn an insulating sulfide or selenide with moments into a metal, as r²SCAN did GaV₄S₈ in our tests, though most such metals had no gap in HSE06 either.", "r²SCAN can give a metal moments that are too large, or that the real one lacks, and can choose the wrong order.", "r²SCAN's large moments on Mn made several metals' volumes over 5% too large in our tests."], "caution": "The crystal's structure or ground state is in some doubt; see the notes after the results.", "structure": {"cell": {"a": 10.07}, "sites": [["Mn", "4a", 0, 0, 0], ["Mn", "16e", 0.6245, 0.6245, 0.6245], ["Pd", "4c", 0.25, 0.25, 0.25], ["S", "16e", 0.3852, 0.3852, 0.3852], ["S", "16e", 0.8655, 0.8655, 0.8655]], "relaxed_in": "r²SCAN", "starting_structure": "a calculated one from the Alexandria database"}, "values": {"mean_charges_e": {"Mn": 1.31, "Pd": 0.34, "S": -0.86}, "charges_of_unlike_sites_e": {"Mn1": 1.21, "Mn2": 1.33, "S1": -0.74, "S2": -0.98}, "mean_basin_volumes_Å3": {"Mn": 10.5, "Pd": 20.2, "S": 22.8}}, "ground_state": {"method": "r²SCAN", "program": "our DFT code", "energy_above_hull_meV_per_atom": 36, "magnetic_order": "ferrimagnetic"}, "notes_on_the_results": {"notes": ["The remaining notes are on the crystal's structure and ground state.", "The Mn ions lie on a symmetry axis and, by a rough count from the net moment, may have their d level partly filled, and no run started from a Jahn–Teller distortion that alternates from ion to ion. So r²SCAN could have missed a gap that needs such a distortion, or an order of the orbitals or charges."]}, "run_times": {"this_property": ["Our DFT code, r²SCAN single point with Bader charges (14 atoms, 7×7×7 k-mesh, spin-polarised): 79 s on 4 vCPUs (AMD EPYC)."]}}